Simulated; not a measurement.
{"formula": "ScRhF6", "space_group": "R-3", "property": "phonon-limited carrier mobility", "of": {"carriers": "electrons"}, "method": {"name": "Iterated Boltzmann equation with all phonons and electron–phonon matrix elements in PBEsol at the structure given, dipoles and quadrupoles included, on bands that our own script fitted to HSE06's, without spin–orbit coupling", "program": "ABINIT 10.8.3, and our DFT code for HSE06's bands"}, "notes": ["The conductivity mass is the harmonic mean over three axes.", "Values without an axis are means over directions.", "The acoustic phonons' share is that of the resistivity's mean over directions, on the coarser mesh of wavevectors.", "The remaining notes are on the crystal's structure and ground state.", "In our tests on compounds of Rh, Ir, Pd, Pt or Au with oxygen or a halogen, the gap in r²SCAN was typically 30 to 50% narrower than HSE06's, which may itself be too wide."], "caution": "Some of these results are doubtful; see the notes after them.", "values": {"drift_mobility_300K_cm2_per_V_s": 5.3, "drift_mobility_by_axis_300K_cm2_per_V_s": {"a": 5.1, "c": 5.9}, "weighted_mobility_300K_cm2_per_V_s": 170, "diffusion_coefficient_300K_cm2_per_s": 0.14, "momentum_relaxation_time_300K_fs": 5.5, "acoustic_branches_share_of_resistance_to_nearest_5_percent": 5, "conductivity_mass_300K_in_electron_masses": 1.8, "conductivity_mass_by_axis_300K_in_electron_masses": {"a": 1.9, "c": 1.6}, "density_of_states_mass_of_all_valleys_300K_in_electron_masses": 10, "effective_density_of_states_300K_1e19_per_cm3": 82, "modelled_seebeck_coefficient_at_1e18_per_cm3_300K_microvolt_per_K": -710, "modelled_highest_power_factor_300K_microwatt_per_cm_K2": 12, "electronic_permittivity": 2.6, "static_permittivity": 6.4, "highest_phonon_energy_meV": 83}, "structure": {"cell": {"a": 5.121, "c": 13.945}, "sites": [["Sc", "3a", 0, 0, 0], ["Rh", "3b", 0, 0, 0.5], ["F", "18f", 0.0053, 0.3712, 0.2494]], "relaxed_in": "r²SCAN", "starting_structure": "a calculated one, made by putting other elements into a structure from the Materials Project or the Crystallography Open Database and relaxing it with the learned potential PET-OMat"}, "ground_state": {"method": "r²SCAN", "program": "our DFT code", "energy_above_hull_meV_per_atom": 22, "magnetic_order": "none"}, "notes_on_the_results": {"notes": ["The power factor isn't converged with the carriers' mesh of wavevectors.", "At their thermal speed the carriers would travel less than 0.5 nm between collisions, so transport in bands, which the calculation assumes, doesn't hold.", "The electrons lie in six valleys near k = (0, 0.25, 0.5) in the cell's reciprocal vectors. The valleys' places and number are PBEsol's.", "The permittivities are PBEsol's, with its gap widened by 2.64 eV, as much as HSE06 widens it between PBEsol's edges. 1/ε∞ − 1/ε₀, together with the polar phonons' energy, sets how strongly those of long wavelength scatter. At shorter wavelengths the scattering keeps more of PBEsol's own screening.", "The Seebeck coefficient and the power factor are from a model with these carriers alone, in which the conductivity is a power of the energy, fitted to the Boltzmann equation's solution. The power factor is the highest within the doping that the model covers, at about 5 × 10²⁰ per cm³. The model leaves out scattering by dopants, screening by their carriers, and phonon drag. In our tests on 19 samples of seven crystals, within the doping that it covers, it gave 0.3 to 1.4 times the measured Seebeck coefficients, and typically 0.8 times. It gave 1.2 to 6 times four measured power factors. Whether a crystal with so wide a gap can be doped that far isn't calculated. With a third as many wavevectors the power factor is 109% higher, so it isn't converged. On that mesh the mobility changes the other way, so the difference comes from the model's fitted exponent or the density-of-states mass.", "With PBEsol's own bands (conductivity mass 1.9 mₑ) and electronic permittivity (3.1), the mobility would be about the same. With a third as many wavevectors for the carriers, the mobility is 13% lower, so a finer mesh would probably raise it further. That is for the mean. The coarser mesh gives 4.1 in the basal plane and 5.7 along c.", "The electrons are scattered so strongly that they may be trapped as polarons and hop. Their mobility would then be far lower than this."], "on_the_method": {"known_error": "It leaves out defects, dopants, polarons and two-phonon scattering, and our tests, in which ten mobilities came out 0.7 to 3.2 times those measured, had no carriers as slow as these."}}, "run_times": {"this_property": ["ABINIT, PBEsol search for band valleys with its ground state (8 atoms): 6.7 min on 32 vCPUs (AMD EPYC).", "ABINIT, PBEsol DFPT electron–phonon coupling with its ground state and iterative Boltzmann mobilities (8 atoms, 3×3×3 q-mesh, k-meshes up to 14×14×14 near the band edge): 82 min on 60 vCPUs (Intel Xeon)."]}}